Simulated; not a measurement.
{"formula": "UPd5Al2", "space_group": "I4/mmm", "property": "electric field gradients and quadrupole couplings", "method": {"name": "r²SCAN", "program": "our DFT code", "known_error": "In our tests on 74 crystals, none a known magnet or with a U, 83 quadrupole couplings lay typically 10% from the measured ones, but small ones can be far off, and in four salts with nearly degenerate d orbitals Fe's Mössbauer splittings were mostly 1.6 to 3 times too large."}, "notes": ["The gradients are for atoms at rest. Vzz is the tensor's principal value of largest size. A coupling is the size of eQVzz/h, for the isotope's tabulated quadrupole moment Q (Stone, IAEA, INDC(NDS)-0833, 2021). A site's number counts its element's sites in the structure's order.", "Spin–orbit coupling is left out, which can move the gradients at and beside U. In our tests it moved some heavy elements' by next to nothing, and Bi's in Bi₂Se₃ by over half.", "The gradients are those of the magnetic state, whose order, uneven filling of the orbitals or slight distortion can give a site a gradient or an asymmetry that the structure's symmetry forbids. Where it makes a site's atoms differ, the largest is given. An NQR line leaves out the hyperfine field of that order, which would split it.", "The remaining notes are on the crystal's structure and ground state.", "A partly filled 5f shell has several states in r²SCAN, and a calculation can end in one that is up to 0.1 eV per atom above the lowest, with another gap and another ranking of the magnetic orders. In our tests, r²SCAN's volumes for metals with moments on uranium ran from 4% too small to 7% too large.", "DFT can miss strong correlation in the 5f bands of uranium, so the real states at the Fermi level may be quite different.", "r²SCAN can give a metal moments that are too large, or that the real one lacks, and can choose the wrong order."], "caution": "Some of these results are doubtful; see the notes after them.", "values": {"sites": {"U": {"Vzz_1e21_V_per_m2": null}, "Pd1": {"Vzz_1e21_V_per_m2": -14.8, "asymmetry": 0.0, "isotope": "105Pd", "quadrupole_coupling_size_MHz": 236, "highest_NQR_line_MHz": 70.7}, "Pd2": {"Vzz_1e21_V_per_m2": -4.39, "asymmetry": 0.09, "isotope": "105Pd", "quadrupole_coupling_size_MHz": 70.1, "highest_NQR_line_MHz": 21.0}, "Al": {"Vzz_1e21_V_per_m2": -0.35, "asymmetry": 0.0, "Vzz_axis": "along c", "isotope": "27Al", "quadrupole_coupling_size_MHz": 1.23, "highest_NQR_line_MHz": 0.37}}}, "structure": {"cell": {"a": 4.159, "c": 14.902}, "sites": [["U", "2a", 0, 0, 0], ["Pd", "2b", 0, 0, 0.5], ["Pd", "8g", 0, 0.5, 0.1457], ["Al", "4e", 0, 0, 0.2537]], "relaxed_in": "r²SCAN", "starting_structure": "a calculated one from the Materials Project"}, "ground_state": {"method": "r²SCAN", "program": "our DFT code", "energy_above_hull_meV_per_atom": 2, "magnetic_order": "ferromagnetic", "kind_of_order_is_decided_in_this_method": false}, "notes_on_the_results": {"notes": ["In 10²¹ V/m², Vzz comes out as −12.4 (asymmetry 0.00) at U. That isn't given as a value, since the f shell may be partly filled, and this calculation can't be relied on for which of its orbitals are filled.", "By Löwdin's projections, Al's p orbital along the axis of Vzz holds 0.83 electrons, and the two across it 0.73 each on average. These counts move charge from anions to cations, so they compare only between sites with like neighbours, and to about 0.03 electron. In our tests an imbalance of under 0.2 electron followed the gradient poorly.", "The gradient at Pd1 and Pd2 is what is left of large parts that cancel. In our repeats of gradients over 0.3 × 10²¹ V/m² that passed our other checks, our DFT code's and VASP's sizes differed by over a quarter at 3 of 36 sites of Pd and 12 of 55 of Pt.", "At Pd1 and Pd2, a coarser mesh of k-points may change the gradient by up to a quarter, or by 0.04 × 10²¹ V/m² where it is small.", "The remaining notes are on the crystal's structure and ground state.", "The ground state's moments on uranium are the spins alone, without the orbital moments that spin–orbit coupling brings. The real moments on uranium, and their order, may be quite different, and in many such metals they vanish.", "The magnetic order is undecided, since the lowest states are too close to rank with confidence."]}, "run_times": {"this_property": ["Our DFT code, r²SCAN single point with electric field gradients, 2 runs (8 atoms, spin-polarised): 50 s (1,728 k-points) and 82 s (3,087 k-points) on 16 vCPUs (AMD EPYC).", "Our DFT code, r²SCAN single point (8 atoms, 784 k-points, spin-polarised): 96 s on 4 vCPUs (AMD EPYC).", "Together these used 42 vCPU-minutes."]}}